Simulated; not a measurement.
{"formula": "Ca3Cu2Al2", "space_group": "Pbcm", "property": "plasma frequency and Fermi velocity", "method": {"name": "r²SCAN", "program": "The DFT code and BoltzTraP2 26.3.1", "known_error": "In our tests on 28 metals, its plasma frequencies missed the measured ones by 13% in the median and were mostly too high, most of all in the magnets Fe and FeSn, at 1.7 and 2.6 times the measured."}, "notes": ["BoltzTraP2 interpolated the bands from 2768 irreducible k-points. The sums over the Fermi surface are at 300 K, without spin–orbit coupling. The plasma frequency is Drude's, unscreened. All electrons are taken to have one mean free path λ, which isn't calculated. Correlations that make electrons heavier are left out."], "structure": {"cell": {"a": 5.802, "b": 8.297, "c": 13.311}, "sites": [["Ca", "4d", 0.1576, 0.2371, 0.25], ["Ca", "8e", 0.3605, 0.6115, 0.6006], ["Cu", "8e", 0.1148, 0.5267, 0.086], ["Al", "4c", 0.1238, 0.25, 0], ["Al", "4d", 0.3194, 0.5848, 0.25]], "relaxed_in": "r²SCAN", "starting_structure": "a calculated one from the Alexandria database"}, "values": {"plasma_frequency_eV": 2.08, "rms_fermi_velocity_1e5_m_per_s": 2.82, "resistivity_times_mean_free_path_1e-16_ohm_m2": 34.5, "lowest_plasma_frequency_eV": 1.63, "highest_plasma_frequency_eV": 2.66, "resistivity_times_mean_free_path_along_best_axis_1e-16_ohm_m2": 23.2, "resistivity_times_mean_free_path_along_worst_axis_1e-16_ohm_m2": 48.0}, "ground_state": {"method": "r²SCAN", "program": "dft", "energy_above_hull_meV_per_atom": 17, "magnetic_order": "none"}, "notes_on_the_results": {"notes": ["The plasma frequency is 2.66 eV along b, 1.81 along c and 1.63 along a, with a root mean square of 2.08. On their own k-mesh, these sums have 0.48 states per eV and atom at the Fermi level.", "The resistivity times λ is 23.2 × 10⁻¹⁶ Ω m² along b, 43.5 along c and 48.0 along a, with a harmonic mean of 34.5."]}, "run_times": {"this_property": ["r²SCAN single point with band energies, 16 runs (28 atoms, 105 k-points): from 31 s (bands at 72 k-points) to 2.9 min (bands at 320 k-points) on 16 vCPUs, summing to 21 min.", "BoltzTraP2, band interpolation and Boltzmann transport, 6 runs (28 atoms): from 2 s (12 bands, 30 irreducible k-points) to 45 s (13 bands, 2,768 irreducible k-points) on 4 vCPUs (AMD EPYC), summing to 62 s.", "Together these used 5.7 vCPU-hours."]}}